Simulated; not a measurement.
{"formula": "BaGeF6", "space_group": "R-3m", "property": "band gap under pressure", "method": {"name": "r²SCAN, from cells of slightly less and more volume with the shape and atoms relaxed, at 0 K", "program": "dft", "known_error": "In our tests of r²SCAN on nine mostly stiff crystals without moments, the gap's dE/d ln V was on average 1.0 eV from the measured one and its dE/dP 7 meV per GPa, though a soft crystal's error per GPa can be many times that."}, "notes": ["The remaining notes are on the crystal's structure and ground state.", "A crystal with this formula and space group has been made, but this one began from another, predicted structure, and needn't have the same arrangement of atoms.", "The gap of a halide in r²SCAN is typically 25 to 35% too narrow, by our tests."], "values": {"gap_slope_with_pressure_meV_per_GPa": 60.9, "gap_slope_with_log_volume_eV": -2.98, "least_direct_gap_slope_with_log_volume_eV": -3.34, "hydrostatic_bulk_modulus_GPa": 49.0}, "structure": {"cell": {"a": 5.215, "c": 14.466}, "sites": [["Ba", "3a", 0, 0, 0], ["Ge", "3b", 0, 0, 0.5], ["F", "18h", 0.1608, 0.8392, 0.4271]], "relaxed_in": "r²SCAN", "starting_structure": "a calculated one from the Alexandria database"}, "ground_state": {"method": "r²SCAN", "program": "dft", "energy_above_hull_meV_per_atom": 63, "band_gap_eV": 7.18, "magnetic_order": "none"}, "notes_on_the_results": {"notes": ["With 2% less and more volume (steps of 0.02 in ln V), and the shape and atoms relaxed, the pressure changes by +1.04 and −0.92 GPa, which is a bulk modulus of 49.0 GPa. Each 1% of volume changes a by 0.32% and c by 0.36%.", "The r²SCAN gap changes by +61 meV when squeezed and by −58 meV when stretched, so dE/d ln V is −2.98 eV and dE/dP is 60.9 meV per GPa.", "The least direct gap changes by +68 meV when squeezed and by −65 meV when stretched, so its dE/d ln V is −3.34 eV and its dE/dP is 68.2 meV per GPa.", "The remaining notes are on the crystal's structure and ground state.", "The crystal lies 63 meV per atom above another structure of this formula, a measured one (COD 1010206) in space group R-3m too but with its atoms arranged differently."]}, "run_times": {"this_property": ["r²SCAN relaxation in a fixed cell, 5 runs (8 atoms, 7×7×7 k-mesh): from 17 s (1 step) to 31 s (3 steps) on 4 vCPUs (Intel Xeon), summing to 2.0 min.", "r²SCAN single point with band energies, 3 runs (8 atoms, 108 k-points, bands at 40 k-points): 15 to 16 s each on 4 vCPUs (Intel Xeon), summing to 47 s.", "Together these used 11 vCPU-minutes."]}}